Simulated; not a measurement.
{"formula": "Ba3In2Al", "space_group": "P2_1/c", "property": "Bader charges", "method": {"name": "r²SCAN, with Bader's analysis of the density", "program": "our DFT code", "known_error": "In our tests on over 100 crystals, our DFT code's and VASP's mean charges of an element differed by 0.01 e in the median, and by about 0.3 e at most, in perchlorates, where our DFT code's match a calculation with all the electrons."}, "notes": ["Sites are numbered by element in the order of the structure's list, and are given only where an element's atoms differ by 0.05 e or more.", "A Bader charge is not an oxidation state: in a salt it's usually smaller, and in an alloy it also counts how the atoms share the space.", "Our own script averages the atoms' charges, and gives any maximum of the density on a bond between two like atoms of a non-metal or metalloid to those atoms.", "Electrons between the atoms, as in an electride, count as an atom's unless the density has a maximum there."], "caution": "The crystal's structure or ground state is in some doubt; see the notes after the results.", "values": {"mean_charges_e": {"Ba": 1.08, "In": -1.23, "Al": -0.77}, "charges_of_unlike_sites_e": {"Ba1": 1.03, "Ba2": 1.15, "Ba3": 1.06, "In1": -1.29, "In2": -1.17}, "mean_basin_volumes_Å3": {"Ba": 34.6, "In": 47.6, "Al": 36.7}}, "structure": {"cell": {"a": 8.451, "b": 11.029, "c": 10.223, "beta": 98.45}, "sites": [["Ba", "4e", 0.148, 0.1311, 0.4733], ["Ba", "4e", 0.2488, 0.6898, 0.7575], ["Ba", "4e", 0.3251, 0.0594, 0.8598], ["In", "4e", 0.0421, 0.0805, 0.1182], ["In", "4e", 0.4438, 0.6064, 0.0726], ["Al", "4e", 0.3609, 0.1522, 0.1908]], "relaxed_in": "r²SCAN", "starting_structure": "a calculated one from the Alexandria database"}, "ground_state": {"method": "r²SCAN", "program": "our DFT code", "energy_above_hull_meV_per_atom": 100, "magnetic_order": "none"}, "notes_on_the_results": {"notes": ["The remaining notes are on the crystal's structure and ground state.", "The crystal's relaxation moved far from the starting structure.", "Started from a learned potential's guess instead, DFT relaxes the crystal into another form, with space group P2_1/c and 40.17 Å³ per atom, which is 16 meV per atom lower, and which the energy above the hull doesn't count."]}, "run_times": {"this_property": ["Our DFT code, r²SCAN single point with Bader charges (24 atoms, 90 k-points): 60 s on 16 vCPUs (Intel Xeon)."]}}